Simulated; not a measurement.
{"formula": "Ca2Zn5Si", "space_group": "Cmcm", "property": "optical response and colour of a metal", "method": {"name": "r²SCAN", "program": "dft", "known_error": "In our tests on 21 metals, its reflectance near 633 nm missed the measured one by 4 percentage points in the median, but by 19 to 28 in copper, TiN and AuAl₂, and in an earlier test by 38 in VN."}, "notes": ["The spectrum is that of independent particles, without local fields or spin–orbit coupling. The free electrons' damping isn't calculated, but taken as 0.1 eV. The transitions between bands are smeared by 0.1 eV, and their lifetimes, which would smooth peaks and dips, are left out.", "A reflectance is a flat surface's at normal incidence, and the colour is that of its mirror reflection in daylight. They and ε are means over polarisations. The film is free-standing and has that mean ε, and the sunlight is AM1.5G. The sphere is far smaller than the wavelength, and a value for a range is a mean over photon energy.", "The lowest plasmon is taken as the first energy at which ε₁ rises through zero with an ε₂ under 2, or under 5 if that zero is sharp. The strongest peak of energy loss can lie far higher. Over 8 eV ε₁ often grazes zero, so the plasmon can be many eV wide, and another zero could have counted. Its energy hasn't been tested against measurement."], "values": {"unscreened_plasma_energy_of_free_electrons_eV": 3.77, "least_unscreened_plasma_energy_over_polarisations_eV": 3.18, "polarisation_of_plasmon_and_onset": "along c", "lowest_plasmon_eV": 12.67, "interband_onset_eV": null, "reflectance_percent": {"450 nm": 56, "550 nm": 59, "633 nm": 56, "650 nm": 57}, "permittivity_at_633_nm": {"ε1": -2.4, "ε2": 16}, "interband_ε2": {"0.5 eV": 83, "0.75 eV": 58, "1 eV": 44, "1.25 eV": 27, "1.5 eV": 18, "2 eV": 16, "3 eV": 9.6, "5 eV": 5.4}, "plasmonic_quality_−ε1/ε2_at_633_nm": 0.15, "colour_CIELAB": {"L*": 81, "a*": -3, "b*": 2, "C*": 4}, "sunlight_absorbed_by_an_opaque_piece_percent": 36, "daylight_through_a_10_nm_film_percent": 25, "width_of_hyperbolic_range_eV": 0.0, "absorption_of_a_small_sphere_in_water_um2_per_um3": {"400 to 700 nm": 19, "700 to 1350 nm": 5.5}, "mean_interband_ε2_from_800_to_2500_nm": 43}, "structure": {"cell": {"a": 4.382, "b": 15.732, "c": 8.804}, "sites": [["Ca", "4a", 0, 0, 0], ["Ca", "4c", 0, 0.199, 0.25], ["Zn", "4c", 0, 0.4029, 0.25], ["Zn", "8f", 0, 0.1862, 0.6085], ["Zn", "8f", 0, 0.3506, 0.5223], ["Si", "4c", 0, 0.5583, 0.25]], "relaxed_in": "r²SCAN", "starting_structure": "a calculated one from the Alexandria database"}, "ground_state": {"method": "r²SCAN", "program": "dft", "energy_above_hull_meV_per_atom": 43, "magnetic_order": "none"}, "notes_on_the_results": {"notes": ["The free electrons' plasma energy is 3.77 eV (3.7 along a, 3.2 along b and 4.3 along c). The plasmon is given for light polarised along c, where the crystal conducts best. That polarisation's ε₁ first rises through zero at 2.93 eV, but with an ε₂ of 8.3 that is too damped to count as a plasmon. The lowest zero that is sharp, or has little loss, is the plasmon at 12.67 eV.", "For light polarised along c, the ε₂ of the transitions between bands is already over 1 at 0.3 eV, the lowest energy that is looked at, so no onset is given. A clear window, in which it stays under 1 just above the plasmon, is looked for only where the plasmon lies under 5 eV.", "At 633 nm, by axis, ε is 3.0 + 21i along a, −0.04 + 16i along b and −10 + 12i along c. Depending on the polarisation, it reflects 52% along a, 50% along b and 67% along c, a contrast of 17 points.", "The absorption of a small sphere of it in water has no strong, clear peak between 0.5 and 5 eV, but rises to 99 μm² per μm³ by 5 eV. The sphere's plasmon needs ε₁ near −3.5 and a small ε₂.", "From 1.62 eV to 2.20 eV, ε₁ is negative for one polarisation and positive for another, and that is the widest of several such stretches. But to count as hyperbolic it has to be larger in size than ε₂ in both, and no such range is 0.05 eV wide. Within that stretch it comes nearest at 1.80 eV, where ε is 5.5 + 16i along a, −5.0 + 15i along b and −14 + 14i along c."]}, "run_times": {"this_property": ["r²SCAN single point with independent-particle optics (16 atoms, 240 k-points, 60-point k-mesh for the optics, 194 bands, k·p interpolation between the k-points): 50 s on 16 vCPUs (AMD EPYC)."]}}